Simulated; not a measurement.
{"film": "MoSi2", "face": "tetragonal MoSi₂(110)", "precursor": "Mo(C6H6)2", "co_reactants": ["SiH4", "H2"], "abbreviations": {"C6H6": "benzene, C6H6"}, "about": "A calculated cycle of thermal atomic layer deposition (ALD), in growth on one face of the film itself, so it says nothing of nucleation on another material. Its values are calculated, and use a measurement only where they say so. The precursor and the process may never have been tried, and volatility wasn't calculated. * marks an adsorbed species, (g) a gas and (s) a solid. Formulas show which atoms are joined, and no multiple bonds.", "caveat": "In rev-vdW-DF2's tests of this slab with Cl, CO and an adatom, a finer k-mesh than the energies' moved an energy of adsorption by up to 0.005 eV (0.2%), a wider cell (where the site was the same) by 0.007 eV (0.3%), and more held layers by 0.04 eV (2.1%), where the percentages are of those energies' mean size. The film is taken to be this form of the crystal, though it may grow in another, or be amorphous.", "series": ["Thermal ALD on tetragonal MoSi₂(110) with SiH4 and then H2, in which the metal's precursor changes", "Thermal ALD on tetragonal MoSi₂(110) from Mo(C6H6)2, in which the co-reactant changes", "Thermal ALD from Mo(C6H6)2 and SiH4 and then H2, in which the film or its face changes"], "conditions": "Mo(C6H6)2 at 10 Pa for 2 s, then SiH4 at 100 Pa for 10 s, then H2 at 100 Pa for 10 s, each followed by 5 s in vacuum.", "method": {"slab": "The slab was cut from the crystal at rev-vdW-DF2's lattice (a = 3.215, c = 7.867 Å), and is 6.8 Å thick, with its lowest 50% of atoms held and Mo and Si outermost. In rev-vdW-DF2 its surface energy is 8% above that of the lowest face that was tried, (112), at chemical potentials midway between those of the film's equilibria with its two neighbouring solids.", "dft": "Plane-wave PAW DFT in our DFT code. Each adsorbed fragment and each step was calculated alone on a slab about 11 to 14 Å wide. Learned potentials proposed poses and paths, and rev-vdW-DF2 gave the structures and the adsorbates' harmonic vibrations. r²SCAN+rVV10, optB88-vdW and RPBE are single points on those. optB88-vdW is close kin to rev-vdW-DF2, so their agreement shows little. RPBE has no dispersion, and can leave a molecule unbound on those structures, which acts as a false barrier to its landing, so its kinetics means little for bulky precursors.", "network": "The steps were listed by rule: the loss of each ligand, the scissions of small fragments, chosen transfers of H and of ligands, and the ways to volatile products. A step outside that list may be faster. A metal complex or silane that any of our cycles doses is taken only in the pose in which it lands, even where a step makes it on the face. Some have a form that is lower by 0.2 to about 2 eV, so such a step can be far too slow. A larger ligand breaks down only by the one or two routes that a rough search with the learned potential PET-MAD found easiest, and takes H in one order. That choice matters: for one Ru precursor, adding other cycles' carbon fragments cut the growth 7 to 600 times, and the precursor's own deposition thousands of times.", "rates": "Harmonic transition-state theory, on the adsorbates' own modes less a saddle's lowest, with those under 50 cm⁻¹ raised to that, and ideal gases with their full entropy. There's no tunnelling, and equivalent paths count once. Diffusion and a molecule's landing in its adsorbed state are assumed to have no barrier. An atom joins or leaves a solid, with no barrier, as a bare adatom. On a flat face a lone one usually lies well above the solid, so the last ligand may leave more easily at a real step or island. A metal atom can also do so with one of the face's O, as at a kink, and in a further run with one halogen. Either can give etching, which may or may not be real. Where DFT's layers of a compound film's own elements, or of Al or Zn, gather into islands, atoms also pass straight between those and the solids, which can speed etching as well as growth, though a step's values are a lone adatom's. Other atoms first have to leave theirs.", "simulation": "Our own mean-field rate equations, with 15 sites a nm² and nothing fitted to measurements, ran from the clean face for up to 100 cycles. Residues can go on building up for thousands, so even a growth that isn't marked as still changing may later fall, or stop. By-products never return, one with a metal, Si or B but no C or H leaves no faster than its vapour pressure in that functional allows (where it isn't also a reactant, and the calculated solids and 100 Pa of O2 can make it up; RPBE's is often many powers of ten above the others', and can give false etching), and the face keeps its structure. In a cycle, residues stay on top and block the face, and a solid that their chemical potentials favour is only noted. The precursor was also run by itself, on the steps that all its cycles on this face share, and once more with its metal's carbides, nitrides, oxides and phosphides free to grow and one atomic layer of the film within reach. Any carbon of its own can also become graphite, with no barrier, in a third such run, and in no other. In those three its own O, and its N except on a nitride, are crowded as its other fragments are. No other solid has a surface of its own, so the model can miss the growth of an oxide that ends a real window. The cycles ended sooner only where they repeated exactly, or were very slow to integrate. Any others are marked as still changing if their deposit varied by over 5% plus 0.005 atoms a nm² in the last 30, unless they swing. A swing's mean can depend on the time steps. The metal and each calculated compound of the film's two elements can grow, with no barrier to nucleation or to mixing, though a bare metal atom reaches a compound only through its pure solid, and one atomic layer of the earlier film can react in each cycle, or in the whole of a reactant's run by itself. Many windows rest on that depth. Si or B that nothing takes up stays adsorbed, so its dose limits itself by assumption. Bare foreign adatoms that are under 1e-20 a site name no solid, unless the face also holds islands of them, or bare carbon chains.", "crowding": "A fragment's binding weakens as in DFT's layers of it, or of one with the same two or more atoms other than H, and steeply beyond the densest, which a small cell can make too sharp for a large ligand. Any other, and NH3, is raised by the layer's spreading pressure times its van der Waals footprint, and if it's volatile by at most its binding. Any attraction in DFT's layers is left out, unless single atoms gather into islands. A gas with a calculated vapour pressure counts as volatile above 1e-4 Pa, a sharp switch that can itself start or stop the growth. Only this cycle's own layers lend their curves, so another cycle on this face may crowd the same fragment differently. A molecule that may lie on top of the layer takes almost no room, so one that evaporates slowly can pile up past a layer. A metal complex's saddle is raised as its reactants are, and any other by the mean of its two sides. There are no hydrogen bonds between unlike species, so NH3 and H2O are hindered too much. In 5678 of our rev-vdW-DF2 calculations of a fragment or a saddle in a layer of another, made after this rule was chosen, the mean rise was 0.52 eV, and 0.80 eV by this rule, whose mean error was 0.50 eV (77% of the rises' mean size). 40% of those layers were of O, CO, Cl or F, and 75% on pure metals. A full layer can jam, since a step's products need their whole size in it, which can give a false lack of growth. Growth can be very sensitive to those sizes: making one residue 7% smaller cut one cycle's a hundredfold, and giving fragments that differ only in H their own sizes, in place of one, moved some onsets by over 200 K, in several functionals alike. The model also assumes that H crowds only H, that bare metal atoms crowd only each other, that a co-reactant's own O, N, halogen, Si, B, Al or Zn species crowd only each other (but for O beside a halide or oxide precursor), and that all the rest crowd each other. In DFT's layers those groups do crowd each other. The assumption stands in for a real layer's defects and for reactions on top of it, so the groups' amounts can add up to more than a real face holds. One further run has a single group. Where a layer was calculated in two cells, and its lone fragment binds more strongly in the wider one than in the narrower, that gain is left out, as is any smaller repulsion."}, "checks_against_measurements": ["This model missed our pass mark against published processes (70% of each outcome right, and temperatures within 50 K, better than guessing their median and 75% in order). So did an earlier version, whose cases guided its changes. It ran at its own doses, on flat faces, and is fitted to no case, but wasn't built blind to any. Growth counted, self-limited or not, at any temperature that the paper tried, unless one foreign solid stayed favoured. The figures are rev-vdW-DF2's. Its new cases are too few for a pass. Of 6 processes that grew the metal, it grew it in 3, but all of those are just old cases with one more dose. In 6 that grew an oxide or a nitride, it grew no metal, but nothing else either. For 7 precursors, its temperatures of decomposition were a mean 219 K from the published ones (42% of the absolute temperature; +162 K with its sign), or 120 K (23%; +40 K) if their carbon can become graphite, against 85 K for guessing their median. Many of the published ones are only upper bounds, and one is disputed. On the old cases, which are no test of the changes, it grew the metal in 19 of the 24 that did (RPBE in 4, and rev-vdW-DF2 in 2 if every adsorbate crowds every other), and wrongly in 3 of the 11 that didn't. It was off by 78 K (16%; +58 K) in 18 lowest reported temperatures of growth, against 47 K for guessing, and by 267 K (50%; +255 K) in 8 of decomposition, or 126 K (24%; +37 K) with graphite, against 86 K. Temperatures outside 50 to 650 °C count as those ends, and without graphite 9 of the 15 precursors didn't decompose below 650 °C. Most of the processes that grew the metal burn the ligands of Ru, Rh or Ir, and none confirms the model's growth from a chloride, or of a silicide or an aluminide.", "The model also missed our pass mark on published processes for Co, Cu, Ni, Pt, W and four nitrides, with no silicide or aluminide among them. They were listed beforehand, but the model was then changed after runs on closely related cycles, and a few weren't calculated. In rev-vdW-DF2 it grew the metal in 13 of 15 that did (7 if every adsorbate crowds every other, and 4 in RPBE), though two of those were only a Cu precursor's own decomposition. The count stayed at 13 until more of nitrogen's steps were added, which made it 14, but that came after these results had been seen, so the gain is no test. It grew the metal in just 2 of 12 more that had been set aside as poorer tests. It grew a conducting nitride in 2 of 10 that did, and only from 450 °C. Of 28 that gave an oxide, another nitride or nothing, it wrongly grew the conductor in 11 (4 with that crowding), and nothing in 14. With O₂ or O₃ as the only co-reactant, all 12 processes of Co, Cu, Ni and W really gave oxides, but it gave the metal in 7. It was off by a mean 122 K (23% of the absolute temperature; +89 K with its sign) in 11 lowest reported temperatures of growth, most of all on the nitrides, against 79 K for guessing their median. In 11 temperatures of decomposition, many only bounds and none on Cu or Ni, it was off by 264 K (51%; +264 K), or 135 K (26%; +84 K) with graphite, against 66 K. Those figures count as 650 °C the 2 that didn't grow below that, and the 7 that didn't decompose (1 with graphite).", "Against the tabulated enthalpies of 26 whole reactions of 12 precursors (halides, carbonyls and RuO₄), for each molecule of precursor, the mean absolute error was 1.57 eV (47% of the mean size) in rev-vdW-DF2, 1.59 (47%) in r²SCAN+rVV10, 1.94 (57%) in optB88-vdW and 1.76 (52%) in RPBE. Every one was too far uphill in every method, so the methods' spread doesn't show this error. VASP repeated three of them in all but RPBE, and was a further 0.05 to 0.36 eV uphill (2% to 13% of the error). In rev-vdW-DF2, 93 differences between them of over 0.3 eV (5.1 on average) were 15% off, and 95% had the right sign. So rev-vdW-DF2 missed our pass mark (0.5 eV and 15%). For 3 that burn two precursors' ligands, the mean absolute error was 5.53 eV (8.9% of the mean size) in rev-vdW-DF2, 4.46 (7.1%) in r²SCAN+rVV10, 5.67 (9.1%) in optB88-vdW and 4.88 (7.8%) in RPBE. So rev-vdW-DF2 missed our pass mark (the same).", "Against 15 barriers of small molecules on Ru, Rh, Ir and NiAl, derived from measurements (three are those of functionals that match molecular beams, one of them RPBE), the mean absolute error was 0.41 eV (46% of the mean size) in rev-vdW-DF2, 0.50 (55%) in r²SCAN+rVV10, 0.35 (39%) in optB88-vdW and 0.16 (18%) in RPBE. On average rev-vdW-DF2 put the 7 from the gas 0.56 eV (77%) too low, the 5 splittings on the surface 0.29 eV (31%) too low and the 3 recombinations 0.28 eV (22%) too high. In rev-vdW-DF2, 29 differences between them of over 0.2 eV (0.87 on average) were 58% off, and 86% had the right sign. So rev-vdW-DF2 missed our pass mark (0.2 eV and 25%, with differences under 50% off and 85% right in sign). RPBE met it. Trends between faces are barely tested. No measured case had a halogen, a precursor or a large ligand, or was on Mo or a silicide.", "Against 9 binding energies of H, O and small molecules on Ru, Rh and Ir, derived from measurements, the mean absolute error was 0.33 eV (29% of the mean size) in rev-vdW-DF2, 0.49 (43%) in r²SCAN+rVV10, 0.33 (29%) in optB88-vdW and 0.29 (25%) in RPBE. In rev-vdW-DF2, all of them were too strong. RPBE's error is mostly that of NH₃ and two alkanes, which it binds too weakly or not at all. In rev-vdW-DF2, 7 differences between them of over 0.2 eV (0.61 on average) were 25% off, and 100% had the right sign. So rev-vdW-DF2 missed our pass mark (0.2 eV and 25%, with differences under 50% off and 85% right in sign). Trends between faces are barely tested. No measured case had a halogen, a precursor or a large ligand, or was on Mo or a compound."], "this_network": {"fragments": 64, "steps": {"with a saddle": 75, "with an estimated top": 1}, "layers": 11}, "how_steps_are_given": "Each functional's list is the reaction energy and the barrier (electronic, in eV), and log10 of the rate constant per second at 200, 300 and 400 °C. All are for the bare face, and count from reactants that lie apart, so crowding changes them. A rate is the constant times each reactant's coverage, and a landing's is for one site at its dose's pressure. The bonds and the prefactor are rev-vdW-DF2's, and the prefactor goes with the electronic barrier at 300 °C. The lists of fastest steps rank only scissions, chosen transfers and desorption, and not additions or most other reverse steps, which may be faster.", "cycle": {"simulation": "rev-vdW-DF2's at 300 °C", "outcome": "self-limited growth", "its last cycle's balance for each Mo atom, to two figures, without traces but with side reactions, which an endless supply of gas can make huge": "Mo(C6H6)2(g) + 2 SiH4(g) → MoSi2(s) + 2 C6H6(g) + 3.9 H2(g)", "route": "One closed route along that cycle's net flows, for one unit of MoSi2. Others run beside it, so its net reaction needn't be the balance. On balance this route takes up no H2.", "net": {"reaction": "Mo(C6H6)2(g) + 2 SiH4(g) → MoSi2(s) + 2 C6H6(g) + 4 H2(g)", "electronic energy, and free energy at 200, 300 and 400 °C with each gas at 1 bar, in eV": {"rev-vdW-DF2": [-3.28, -5.04, -5.38, -5.73], "r²SCAN+rVV10": [-3.3, -5.05, -5.39, -5.75], "optB88-vdW": [-2.95, -4.71, -5.05, -5.4], "RPBE": [-3.23, -4.98, -5.33, -5.68]}, "agreement": "The functionals agree on the sign at 300 °C, where they differ by up to 0.34 eV, or 6% of its mean size.", "by_other_methods": {"about": "Enthalpy at 298 K, partly from measurement. The gases and the solid's free atoms are in each method, in Gaussians, with rev-vdW-DF2's vibrations. The atoms condense by their elements' measured enthalpies of sublimation (CRC Handbook, 2000), and a compound forms from its elements in rev-vdW-DF2. It has no spin–orbit coupling, whose lowering of a heavy atom would put deposition further downhill. No rate or simulation uses it. Against the tabulated enthalpies of 12 reductions of gaseous halides and oxides by H₂, the mean absolute error was 0.46 eV (20% of the mean size) in ωB97M-V, 0.55 (23%) in ωB97M(2) and 0.35 (15%) in CCSD(T). So ωB97M-V missed our pass mark (0.5 eV and 15%). On the 26 reactions by which the slabs' methods were checked, the mean absolute error was 0.72 eV (21% of the mean size) in ωB97M-V, 0.85 (25%) in ωB97M(2) and 0.32 (9.4%) in CCSD(T). On the 3 that burn ligands, the mean absolute error was 1.68 eV (2.7% of the mean size) in ωB97M-V, 1.68 (2.7%) in ωB97M(2) and 0.32 (2.1%) in CCSD(T) (on the 1 that gave a value). No scored case had Rh or Ir.", "enthalpy_at_25_°C_eV": {"CCSD(T)": -3.64, "ωB97M-V": -3.88, "ωB97M(2)": -3.07}}}, "doses": [{"dose": "Mo(C6H6)2", "sum": "Mo(C6H6)2(g) + 2 Si* → MoSi2(s) + 2 cyclo[CCCHCHCHCH]* + 2 H2(g)", "steps": [{"step": "Mo(C6H6)2(g) → Mo(C6H6)2*", "rev-vdW-DF2": [-0.92, 0.0, 3.7, 3.7, 3.6], "r²SCAN+rVV10": [-0.98, 0.0, 3.7, 3.7, 3.6], "optB88-vdW": [-0.99, 0.0, 3.7, 3.7, 3.6], "RPBE": [0.3, 0.3, -3.5, -2.7, -2.1]}, {"step": "Mo(C6H6)2* → Mo(cyclo[CCHCHCHCHCH])(C6H6)* + H*", "rev-vdW-DF2": [-1.82, 0.39, 9.9, 10.4, 10.7], "r²SCAN+rVV10": [-1.85, 0.45, 9.3, 9.9, 10.3], "optB88-vdW": [-1.84, 0.45, 9.4, 9.9, 10.3], "RPBE": [-1.15, 0.61, 7.6, 8.5, 9.1], "bonds_at_the_saddle": "C–H 1.61 Å", "log10_prefactor": 13.8}, {"step": "Mo(cyclo[CCHCHCHCHCH])(C6H6)* → Mo(C6H6)* + cyclo[CCHCHCHCHCH]*", "rev-vdW-DF2": [0.03, 0.77, 4.7, 6.1, 7.2], "r²SCAN+rVV10": [-0.02, 0.81, 4.3, 5.8, 6.9], "optB88-vdW": [0.16, 0.73, 5.2, 6.5, 7.5], "RPBE": [0.25, 0.69, 5.6, 6.9, 7.8], "bonds_at_the_saddle": "Mo–C 2.99 Å", "log10_prefactor": 13.0}, {"step": "Mo(C6H6)* → Mo(cyclo[CCHCHCHCHCH])* + H*", "rev-vdW-DF2": [0.5, 1.02, 2.9, 4.5, 5.7], "r²SCAN+rVV10": [0.57, 1.11, 2.0, 3.8, 5.0], "optB88-vdW": [0.53, 1.13, 1.7, 3.5, 4.9], "RPBE": [0.75, 1.29, 0.0, 2.2, 3.7], "bonds_at_the_saddle": "C–H 1.71 Å", "log10_prefactor": 13.5}, {"step": "Mo(cyclo[CCHCHCHCHCH])* → Mo* + cyclo[CCHCHCHCHCH]*", "note": "Its top is the highest of several saddles.", "rev-vdW-DF2": [1.34, 1.42, -1.6, 0.9, 2.7], "r²SCAN+rVV10": [1.48, 1.59, -3.4, -0.6, 1.4], "optB88-vdW": [1.34, 1.44, -1.7, 0.8, 2.6], "RPBE": [1.63, 1.81, -5.7, -2.5, -0.2], "bonds_at_the_saddle": "Mo–C 3.11 Å", "log10_prefactor": 13.4}, {"step": "cyclo[CCHCHCHCHCH]* → cyclo[CCCHCHCHCH]* + H*", "times": "2", "rev-vdW-DF2": [-0.2, 0.34, 10.5, 11.0, 11.4], "r²SCAN+rVV10": [-0.21, 0.36, 10.3, 10.8, 11.2], "optB88-vdW": [-0.32, 0.33, 10.7, 11.2, 11.5], "RPBE": [-0.47, 0.26, 11.4, 11.7, 12.0], "bonds_at_the_saddle": "C–H 1.66 Å", "log10_prefactor": 14.0}, {"step": "2 H* → H2*", "times": "2", "rev-vdW-DF2": [-0.14, 0.15, 11.0, 11.3, 11.5], "r²SCAN+rVV10": [-0.21, 0.1, 11.5, 11.7, 11.8], "optB88-vdW": [-0.1, 0.22, 10.3, 10.7, 11.0], "RPBE": [-0.2, 0.11, 11.4, 11.6, 11.8], "bonds_at_the_saddle": "H–H 1.38 Å", "log10_prefactor": 12.6}, {"step": "H2* → H2(g)", "times": "2", "rev-vdW-DF2": [0.61, 0.61, 8.6, 9.6, 10.3], "r²SCAN+rVV10": [0.69, 0.69, 7.7, 8.9, 9.7], "optB88-vdW": [0.55, 0.55, 9.3, 10.1, 10.7], "RPBE": [0.38, 0.38, 11.1, 11.6, 12.0], "log10_prefactor": 15.0}, {"step": "Mo* → Mo(s)", "reaction_energy_eV": {"rev-vdW-DF2": -1.89, "r²SCAN+rVV10": -2.04, "optB88-vdW": -1.8, "RPBE": -1.8}}, {"step": "1/2 Mo(s) + Si* → 1/2 MoSi2(s)", "times": "2", "reaction_energy_eV": {"rev-vdW-DF2": -0.36, "r²SCAN+rVV10": -0.43, "optB88-vdW": -0.25, "RPBE": -0.44}}]}, {"dose": "SiH4", "sum": "2 SiH4(g) → 4 H2(g) + 2 Si*", "steps": [{"step": "SiH4(g) → SiH4*", "times": "2", "rev-vdW-DF2": [-1.29, 0.0, 5.2, 5.1, 5.1], "r²SCAN+rVV10": [-1.41, 0.0, 5.2, 5.1, 5.1], "optB88-vdW": [-1.13, 0.0, 5.2, 5.1, 5.1], "RPBE": [-0.62, 0.0, 5.2, 5.1, 5.1]}, {"step": "SiH4* → SiH3* + H*", "times": "2", "rev-vdW-DF2": [0.03, 0.03, 12.8, 12.9, 12.9], "r²SCAN+rVV10": [0.13, 0.13, 11.9, 12.3, 12.5], "optB88-vdW": [-0.03, 0.02, 12.8, 12.9, 12.9], "RPBE": [0.02, 0.03, 12.7, 12.8, 12.8], "bonds_at_the_saddle": "Si–H 2.40 Å", "log10_prefactor": 13.1}, {"step": "SiH3* → SiH2* + H*", "times": "2", "rev-vdW-DF2": [-0.27, 0.22, 11.5, 11.8, 12.1], "r²SCAN+rVV10": [-0.34, 0.22, 11.4, 11.8, 12.0], "optB88-vdW": [-0.21, 0.26, 11.0, 11.4, 11.7], "RPBE": [-0.18, 0.23, 11.3, 11.7, 12.0], "bonds_at_the_saddle": "Si–H 2.51 Å", "log10_prefactor": 13.7}, {"step": "SiH2* → SiH* + H*", "times": "2", "note": "Its top isn't a converged saddle, but is held where a learned potential's was.", "rev-vdW-DF2": [0.09, 0.1, 12.3, 12.4, 12.5], "r²SCAN+rVV10": [0.13, 0.13, 12.1, 12.3, 12.4], "optB88-vdW": [0.07, 0.11, 12.2, 12.3, 12.5], "RPBE": [0.11, 0.11, 12.2, 12.4, 12.5], "log10_prefactor": 13.3}, {"step": "SiH* → Si* + H*", "times": "2", "rev-vdW-DF2": [-0.04, 0.19, 11.4, 11.7, 11.9], "r²SCAN+rVV10": [0.05, 0.3, 10.2, 10.7, 11.0], "optB88-vdW": [-0.04, 0.2, 11.3, 11.6, 11.8], "RPBE": [0.06, 0.26, 10.6, 11.1, 11.3], "bonds_at_the_saddle": "Si–H 2.08 Å", "log10_prefactor": 13.3}, {"step": "2 H* → H2*", "times": "4", "values": "as above"}, {"step": "H2* → H2(g)", "times": "4", "values": "as above"}]}, {"dose": "H2", "sum": "2 cyclo[CCCHCHCHCH]* + 2 H2(g) → 2 C6H6(g)", "steps": [{"step": "H2(g) → H2*", "times": "2", "rev-vdW-DF2": [-0.61, 0.0, 5.8, 5.7, 5.7], "r²SCAN+rVV10": [-0.69, 0.0, 5.8, 5.7, 5.7], "optB88-vdW": [-0.55, 0.0, 5.8, 5.7, 5.7], "RPBE": [-0.38, 0.0, 5.8, 5.7, 5.7]}, {"step": "H2* → 2 H*", "times": "2", "rev-vdW-DF2": [0.14, 0.29, 10.7, 11.1, 11.4], "r²SCAN+rVV10": [0.21, 0.31, 10.4, 10.9, 11.2], "optB88-vdW": [0.1, 0.32, 10.4, 10.8, 11.2], "RPBE": [0.2, 0.31, 10.5, 10.9, 11.2], "bonds_at_the_saddle": "H–H 1.38 Å", "log10_prefactor": 13.6}, {"step": "cyclo[CCCHCHCHCH]* + H* → cyclo[CCHCHCHCHCH]*", "times": "2", "rev-vdW-DF2": [0.2, 0.54, 6.9, 7.9, 8.6], "r²SCAN+rVV10": [0.21, 0.57, 6.6, 7.6, 8.4], "optB88-vdW": [0.32, 0.64, 5.8, 7.0, 7.8], "RPBE": [0.47, 0.73, 4.8, 6.2, 7.1], "bonds_at_the_saddle": "C–H 1.66 Å", "log10_prefactor": 12.6}, {"step": "cyclo[CCHCHCHCHCH]* + H* → C6H6*", "times": "2", "rev-vdW-DF2": [-0.12, 0.6, 5.9, 7.1, 7.9], "r²SCAN+rVV10": [-0.13, 0.68, 5.1, 6.4, 7.3], "optB88-vdW": [-0.31, 0.61, 5.8, 7.0, 7.8], "RPBE": [-0.61, 0.61, 5.8, 7.0, 7.8], "bonds_at_the_saddle": "C–H 1.78 Å", "log10_prefactor": 12.4}, {"step": "C6H6* → C6H6(g)", "times": "2", "rev-vdW-DF2": [0.77, 0.77, 7.8, 9.1, 9.9], "r²SCAN+rVV10": [0.81, 0.81, 7.4, 8.7, 9.6], "optB88-vdW": [0.82, 0.82, 7.3, 8.6, 9.6], "RPBE": [-0.3, 0.0, 13.0, 13.1, 13.1], "log10_prefactor": 15.9}]}]}, "competing_reactions": {"fastest_steps_of_each_reactant_and_ligand": {"Mo(C6H6)2*": [{"step": "Mo(C6H6)2* → Mo(cyclo[CCHCHCHCHCH])(C6H6)* + H*", "values": "as above"}, {"step": "Mo(C6H6)2* → Mo(C6H6)2(g)", "rev-vdW-DF2": [0.92, 0.92, 7.2, 8.7, 9.7], "r²SCAN+rVV10": [0.98, 0.98, 6.6, 8.2, 9.3], "optB88-vdW": [0.99, 0.99, 6.4, 8.1, 9.2], "RPBE": [-0.3, 0.0, 13.0, 13.1, 13.1], "log10_prefactor": 16.8}, {"step": "Mo(C6H6)2* → Mo(C6H6)* + C6H6*", "note": "Its top is the highest of several saddles.", "rev-vdW-DF2": [-1.92, 1.25, 0.1, 2.2, 3.8], "r²SCAN+rVV10": [-2.0, 1.39, -1.3, 1.1, 2.7], "optB88-vdW": [-1.98, 1.3, -0.5, 1.8, 3.4], "RPBE": [-1.5, 1.9, -6.8, -3.5, -1.1], "bonds_at_the_saddle": "Mo–C 2.33 Å", "log10_prefactor": 13.3}], "SiH4*": [{"step": "SiH4* → SiH3* + H*", "values": "as above"}, {"step": "SiH4* → SiH4(g)", "rev-vdW-DF2": [1.29, 1.29, 1.9, 4.3, 5.9], "r²SCAN+rVV10": [1.41, 1.41, 0.6, 3.2, 5.0], "optB88-vdW": [1.13, 1.13, 3.5, 5.6, 7.1], "RPBE": [0.62, 0.62, 9.0, 10.2, 10.9], "log10_prefactor": 15.6}], "H2*": [{"step": "H2* → 2 H*", "values": "as above"}, {"step": "H2* → H2(g)", "values": "as above"}], "C6H6*": [{"step": "C6H6* → C6H6(g)", "values": "as above"}, {"step": "C6H6* → cyclo[CCHCHCHCHCH]* + H*", "rev-vdW-DF2": [0.12, 0.72, 6.0, 7.0, 7.6], "r²SCAN+rVV10": [0.13, 0.8, 5.1, 6.2, 7.0], "optB88-vdW": [0.31, 0.92, 3.9, 5.2, 6.2], "RPBE": [0.61, 1.22, 0.7, 2.6, 3.9], "bonds_at_the_saddle": "C–H 1.78 Å", "log10_prefactor": 13.3}]}, "the_precursor_alone": {"about": "One dose and purge of the precursor on the clean face at 400 °C, in rev-vdW-DF2's simulation.", "gases_given_off_less_taken_up_per_nm2": {"H2(g)": 4.9, "Mo(C6H6)2(g)": -1.9}, "left_on_each_nm2": {"CCHCHCCHC*": 2.1, "cyclo[CCCHCHCHCH]*": 1.7, "Si*": 0.87}, "one_of_its_routes": "3/7 MoSi2(s) + Mo(C6H6)2(g) → 2/7 Mo5Si3(s) + 2 cyclo[CCCHCHCHCH]* + 2 H2(g)", "steps": [{"step": "Mo(C6H6)2(g) → Mo(C6H6)2*", "values": "as above"}, {"step": "Mo(C6H6)2* → Mo(cyclo[CCHCHCHCHCH])(C6H6)* + H*", "values": "as above"}, {"step": "Mo(cyclo[CCHCHCHCHCH])(C6H6)* → Mo(C6H6)* + cyclo[CCHCHCHCHCH]*", "values": "as above"}, {"step": "Mo(C6H6)* → Mo(cyclo[CCHCHCHCHCH])* + H*", "values": "as above"}, {"step": "Mo(cyclo[CCHCHCHCHCH])* → Mo* + cyclo[CCHCHCHCHCH]*", "values": "as above"}, {"step": "cyclo[CCHCHCHCHCH]* → cyclo[CCCHCHCHCH]* + H*", "times": "2", "values": "as above"}, {"step": "2 H* → H2*", "times": "2", "values": "as above"}, {"step": "H2* → H2(g)", "times": "2", "values": "as above"}, {"step": "Mo* → Mo(s)", "values": "as above"}, {"step": "5/7 MoSi2(s) → 1/7 Mo5Si3(s) + Si*", "times": "3/5", "reaction_energy_eV": {"rev-vdW-DF2": 0.23, "r²SCAN+rVV10": 0.28, "optB88-vdW": 0.11, "RPBE": 0.3}}, {"step": "5/3 Mo(s) + Si* → 1/3 Mo5Si3(s)", "times": "3/5", "reaction_energy_eV": {"rev-vdW-DF2": -0.68, "r²SCAN+rVV10": -0.79, "optB88-vdW": -0.56, "RPBE": -0.77}}]}, "by_thermodynamics": {"about": "Each reactant's most favourable overall reaction by itself or with the film, whatever its rate, among the calculated solids and this network's gases, by rev-vdW-DF2's free energy at 300 °C.", "Mo(C6H6)2": {"reaction": "8/3 MoSi2(s) + Mo(C6H6)2(g) → 11/3 MoC(s) + 16/3 SiC(s) + 3 CH4(g)", "electronic energy, and free energy at 200, 300 and 400 °C with each gas at 1 bar, in eV": {"rev-vdW-DF2": [-5.93, -7.23, -7.42, -7.61], "r²SCAN+rVV10": [-6.38, -7.68, -7.87, -8.06], "optB88-vdW": [-6.71, -8.01, -8.2, -8.39], "RPBE": [-3.21, -4.51, -4.71, -4.9]}, "agreement": "The functionals agree on the sign at 300 °C, where they differ by up to 3.49 eV, or 50% of its mean size."}, "SiH4": {"reaction": "SiH4(g) → Si(s) + 2 H2(g)", "electronic energy, and free energy at 200, 300 and 400 °C with each gas at 1 bar, in eV": {"rev-vdW-DF2": [-0.24, -0.74, -0.84, -0.94], "r²SCAN+rVV10": [-0.18, -0.69, -0.78, -0.88], "optB88-vdW": [-0.2, -0.7, -0.8, -0.9], "RPBE": [0.0, -0.51, -0.6, -0.7]}, "agreement": "The functionals agree on the sign at 300 °C, where they differ by up to 0.24 eV, or 32% of its mean size."}, "H2": "none"}, "decomposition_in_the_gas": {"method": "Single points in Gaussian bases in our DFT code, on PBE0-D3(BJ) structures, for the single steps that a search with the learned potential OrbMol-v2 found likeliest. Saddles have transition-state theory's rates, and bonds that break without one a ceiling, from rejoining at every collision. The rates are for 10 Pa of the vapour in 100 Pa of N2, and are forward ones alone, so less is lost where the products rejoin. Surfaces, chains and routes of several steps aren't counted, and can be far faster. Against 5 measured rates of silanes' and aluminium alkyls' eliminations at high pressure, the rates were off by a mean factor of 18.1 in ωB97M-V, 19.8 in PBE0-D3(BJ) and 86.0 in r²SCAN-D4. As free-energy barriers, in ωB97M-V, 8 differences between them of over 0.2 eV (0.68 on average) were 29% off, and 100% had the right sign. So ωB97M-V missed our pass mark (tenfold, with differences under 50% off and 85% right in sign). No transition metal's rate was checked, nor the slowing at low pressure. These rates aren't in the simulation.", "Mo(C6H6)2": {"fastest_at_400_°C": "Mo(C6H6)2 → Mo(C6H6) + C6H6", "doubts": ["Some of these results are doubtful; see the notes after them."], "log10 of a ceiling on the calculated channels' forward rate per second at 200, 300 and 400 °C": {"ωB97M-V": [-17.1, -10.8, -6.5], "PBE0-D3(BJ)": [-18.5, -12.0, -7.5], "r²SCAN-D4": [-19.0, -12.4, -7.8], "ωB97M(2)": [-22.4, -15.2, -10.2], "CCSD(T)": [-21.3, -14.3, -9.4]}, "notes_on_the_results": {"doubts": ["ωB97M-V's energy of Mo(C6H6)2 → Mo(C6H6) + C6H6 is 38 kJ/mol below CCSD(T)'s 370 (both electronic), so the main value is unsure."]}}, "SiH4": {"fastest_at_400_°C": "SiH4 → SiH2 + H2", "doubts": ["This molecule is one of the check's. At 837 °C and high pressure, ωB97M-V's rate for single molecules is 7.4 times too slow."], "log10 of the calculated channels' forward rate per second at 200, 300 and 400 °C": {"ωB97M-V": [-13.9, -9.4, -6.3], "PBE0-D3(BJ)": [-14.8, -10.2, -6.9], "r²SCAN-D4": [-15.2, -10.5, -7.2], "ωB97M(2)": [-14.9, -10.2, -7.0], "CCSD(T)": [-14.4, -9.8, -6.7]}}, "H2": {"fastest_at_400_°C": "H2 → 2 H", "log10 of a ceiling on the calculated channels' forward rate per second at 200, 300 and 400 °C": {"ωB97M-V": [-39.8, -31.6, -25.8], "PBE0-D3(BJ)": [-38.0, -30.1, -24.5], "r²SCAN-D4": [-39.4, -31.3, -25.6], "ωB97M(2)": [-39.8, -31.6, -25.8], "CCSD(T)": [-40.2, -31.9, -26.1]}}}}, "simulated_growth": {"about": "Simulated every 25 °C. Growth is the metal's atoms a nm² in the last cycle, and counts from 0.15. It's unlimited, as in chemical vapour deposition, if it's over 30 or if a dose of the precursor by itself still deposits over a quarter as much after 200 to 1,900 s of it, on the shared steps, which lack any traps or routes that this cycle's add. That deposit may then still be changing, by tenfold or more. What one reactant deposits otherwise is named at about that share, and etching is a net loss of the metal. Such rates assume an endless supply of gas. Self-limited growth needn't be saturated, since the cycle may clear the residues that stop a reactant by itself. A window is where growth is self-limited, the metal's share of the deposit is within 9 at.% of the film's, the precursor doesn't go on depositing with its residues, and no foreign solid is named. One is named only if it's favoured at the end of every dose (in unlimited growth, of the precursor's), among the elements and the incomplete set of compounds, nearly all binary, that were calculated. The face also has to hold over one atom a nm² of each of its foreign elements, even if only in whole ligands, so a solid may be favoured within a window too. Of several, the one that gains most for each of its atoms is named, though another may be more stable. All four functionals put every checked deposition from a halide, a carbonyl or RuO4 too far uphill, by about half of its enthalpy's mean size, so a lack of growth, or etching, may be false even where they agree.", "doubt": "The precursor's carbon has no sink in the model's main runs, so any that stays shuts the face, and limits the growth by assumption. A lack of deposition by the precursor alone, or a window's upper end, is therefore no sign that it's stable. In the other limit, if its carbon can also become graphite with no barrier, which may be too easy, the precursor alone first goes on depositing at 475 °C in rev-vdW-DF2. Only bare C atoms and chains become graphite, so any other fragments can jam the face, and delay that by over 100 K. ", "rev-vdW-DF2": {"outcomes": {"50 to 125 °C": "no growth of MoSi2", "150 °C": "no growth of MoSi2, with solid SiC favoured", "175 to 250 °C": "self-limited growth, with solid SiC favoured", "275 to 300 °C": "self-limited growth", "325 to 350 °C": "self-limited growth, with solid SiC favoured", "375 to 525 °C": "no growth of MoSi2, with solid SiC favoured", "550 to 650 °C": "self-limited growth, with solid SiC favoured"}, "°C": [100, 150, 200, 250, 300, 350, 400], "Mo in a cycle": [0, 0.037, 0.85, 1.7, 1.7, 0.86, 0], "Si in a cycle": [0, 0.075, 1.7, 3.3, 3.3, 1.7, 0], "Mo from the precursor alone, with no sink for its carbon": [0, 0.0055, 0, 0, 0, 0, 0], "Mo from the precursor alone, if its residues can form solids, and its carbon graphite, with no barrier": [0, 0.0055, 0, 0, 0, 0, 0], "still_changing_in_the_last_cycle": "500 to 525 °C", "C left in broken ligands by its first dose": [18, 20, 20, 22, 23, 23, 23], "at_150_°C_where_the_cycles_give_no_growth": {"left_on_each_nm2": {"Si*": 14, "Mo(cyclo[CCHCHCHCHCH])*": 2.5, "Mo(C6H6)*": 0.15, "cyclo[CCCHCHCHCH]*": 0.15}, "most_limiting_step": "Mo(cyclo[CCHCHCHCHCH])* → Mo* + cyclo[CCHCHCHCHCH]*, in the dose and purge of SiH4. Its barrier on the bare face is 1.42 eV. Made ten times faster both ways, it raises the growth a few cycles later from 0.037 to 0.26, the most of 13 tried that pile up no residue. Over the last 20 of 200 more cycles the mean growth is 0.25 with that haste, and 0.037 without. It makes a bare adatom, which real growth may not need."}}, "r²SCAN+rVV10": {"outcomes": {"50 to 175 °C": "no growth of MoSi2", "200 °C": "no growth of MoSi2, with solid SiC favoured", "225 °C": "self-limited growth, with solid SiC favoured", "250 to 275 °C": "self-limited growth", "300 to 400 °C": "self-limited growth, with solid SiC favoured", "425 to 575 °C": "no growth of MoSi2, with solid SiC favoured", "600 to 650 °C": "self-limited growth, with solid SiC favoured"}, "°C": [100, 150, 200, 250, 300, 350, 400], "Mo in a cycle": [0, 0, 0.03, 0.53, 1.4, 1.4, 0.47], "Si in a cycle": [0, 0, 0.059, 1.1, 2.7, 2.9, 0.94], "Mo from the precursor alone, with no sink for its carbon": [0, 0, 0, 0.011, 0, 0, 0], "Mo from the precursor alone, if its residues can form solids, and its carbon graphite, with no barrier": [0, 0, 0, 0.011, 0, 0, 0], "C left in broken ligands by its first dose": [13, 18, 20, 20, 21, 23, 23], "at_200_°C_where_the_cycles_give_no_growth": {"left_on_each_nm2": {"Si*": 14, "Mo(cyclo[CCHCHCHCHCH])*": 2.4, "cyclo[CCCHCHCHCH]*": 0.22, "Mo(C6H6)*": 0.2}, "most_limiting_step": "Mo(cyclo[CCHCHCHCHCH])* → Mo* + cyclo[CCHCHCHCHCH]*, in the dose and purge of SiH4. Its barrier on the bare face is 1.59 eV. Made ten times faster both ways, it raises the growth a few cycles later from 0.03 to 0.2, the most of 13 tried that pile up no residue. Over the last 20 of 200 more cycles the mean growth is 0.18 with that haste, and 0.03 without. It makes a bare adatom, which real growth may not need."}}, "optB88-vdW": {"outcomes": {"50 to 125 °C": "no growth of MoSi2", "150 to 225 °C": "no growth of MoSi2, with solid SiC favoured", "250 to 325 °C": "self-limited growth, with solid SiC favoured", "350 to 550 °C": "no growth of MoSi2, with solid SiC favoured", "575 to 650 °C": "self-limited growth, with solid SiC favoured"}, "°C": [100, 150, 200, 250, 300, 350, 400], "Mo in a cycle": [0, 0.011, 0.071, 0.23, 0.57, 0, 0], "Si in a cycle": [0, 0.023, 0.14, 0.46, 1.1, 0, 0], "Mo from the precursor alone, with no sink for its carbon": [0, 0, 0.0072, 0, 0, 0, 0], "Mo from the precursor alone, if its residues can form solids, and its carbon graphite, with no barrier": [0, 0, 0.0072, 0, 0, 0, 0], "still_changing_in_the_last_cycle": "350 °C", "earlier_cycles_that_did_grow_where_the_last_doesn't,_if_ten_or_more": {"350 °C": 34}, "C left in broken ligands by its first dose": [13, 20, 20, 21, 23, 23, 23], "at_225_°C_where_the_cycles_give_no_growth": {"left_on_each_nm2": {"Si*": 14, "cyclo[CCCHCHCHCH]*": 3.5}, "most_limiting_step": "cyclo[CCHCHCHCHCH]* + H* → C6H6*, in the dose and purge of H2. Its barrier on the bare face is 0.61 eV. Made ten times faster both ways, it raises the growth a few cycles later from 0.13 to 0.89, the most of 14 tried that pile up no residue. Over the last 20 of 200 more cycles the mean growth is 0.89 with that haste, and 0.13 without."}}, "RPBE": {"outcomes": {"50 to 650 °C": "no growth of MoSi2"}, "°C": [100, 150, 200, 250, 300, 350, 400], "Mo in a cycle": [0, 0, 0, 0, 0, 0, 0], "Si in a cycle": [0, 0, 0, 0, 0, 0, 0], "Mo from the precursor alone, with no sink for its carbon": [0, 0, 0, 0, 0, 0, 0], "Mo from the precursor alone, if its residues can form solids, and its carbon graphite, with no barrier": [0, 0, 0, 0, 0, 0, 0], "C left in broken ligands by its first dose": [0, 0, 0, 0, 0, 0, 0], "at_400_°C_where_the_cycles_give_no_growth": {"left_on_each_nm2": {"Si*": 14}, "most_limiting_step": "Mo(C6H6)2* → Mo(cyclo[CCHCHCHCHCH])(C6H6)* + H*, in the dose and purge of Mo(C6H6)2. Its barrier on the bare face is 0.61 eV. Made ten times faster both ways, it raises the growth a few cycles later from 2e-05 to 0.0002, the most of 26 tried that pile up no residue. Over the last 20 of 200 more cycles the mean growth is 0.00016 with that haste, and 1.9e-05 without."}}, "rev-vdW-DF2, if every adsorbate crowds every other": {"50 to 175 °C": "no growth of MoSi2", "200 to 250 °C": "no growth of MoSi2, with solid SiC favoured", "275 to 300 °C": "self-limited growth", "325 °C": "self-limited growth, with solid SiC favoured", "350 to 375 °C": "no growth of MoSi2, with solid SiC favoured", "400 to 575 °C": "no growth of MoSi2, with solid C favoured", "600 to 650 °C": "self-limited growth, with solid C favoured"}}, "one_simulated_cycle": {"about": "Cycle 57 of rev-vdW-DF2's simulation at 300 °C, on each nm². Only the largest amounts are given.", "doses": [{"dose": "Mo(C6H6)2", "gases_given_off_less_taken_up": {"H2(g)": 3.3, "Mo(C6H6)2(g)": -1.7}, "left_after_its_purge": {"Si*": 11, "cyclo[CCCHCHCHCH]*": 3.3, "CH*": 0.22, "C*": 0.19, "CHCC*": 0.051}, "change_in_solids": {"MoSi2(s)": 1.7}}, {"dose": "SiH4", "gases_given_off_less_taken_up": {"H2(g)": 6.7, "SiH4(g)": -3.3}, "left_after_its_purge": {"Si*": 15, "cyclo[CCCHCHCHCH]*": 3.3, "C*": 0.22, "CH*": 0.13, "CHCC*": 0.06}, "change_in_solids": {}}, {"dose": "H2", "gases_given_off_less_taken_up": {"H2(g)": -3.4, "C6H6(g)": 3.3, "CH3CHCH2(g)": 0.035, "C2H4(g)": 0.017, "CH4(g)": 0.015}, "left_after_its_purge": {"Si*": 15, "C*": 0.41, "CH*": 0.12, "C2*": 0.057}, "change_in_solids": {}}]}, "simulated_window_up_to_400_°C": {"rev-vdW-DF2": "275 to 300 °C", "r²SCAN+rVV10": "250 to 275 °C", "optB88-vdW": "none", "RPBE": "none", "agreement": "The functionals disagree on whether there is one.", "rev-vdW-DF2, if every adsorbate crowds every other": "275 to 300 °C", "what the precursor's own deposition leaves of each window if its carbon can also become graphite with no barrier": {"rev-vdW-DF2": "275 to 300 °C", "r²SCAN+rVV10": "250 to 275 °C"}, "caveat": "Within rev-vdW-DF2's window, a long dose of the precursor by itself favours solid C. It might go on decomposing on that solid, which the model can't show, so a real window may end far lower.", "solids_within_a_cycle": "At 300 °C rev-vdW-DF2 favours solid C after Mo(C6H6)2, by 1.34 eV an atom; and C after SiH4, by 1.16 eV an atom. The model keeps such atoms on top, for another dose to remove, so a real film may be less pure, or that solid.", "self-limited growth, without the window's other conditions": {"rev-vdW-DF2": "175 to 350 °C", "r²SCAN+rVV10": "225 to 400 °C", "optB88-vdW": "250 to 325 °C", "RPBE": "none"}}}